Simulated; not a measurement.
{"formula": "Ba2Cu6P3", "space_group": "P-62m", "property": "optical response and colour of a metal", "method": {"name": "r²SCAN", "program": "dft", "known_error": "In our tests on 21 metals, its reflectance near 633 nm missed the measured one by 4 percentage points in the median, but by 19 to 28 in copper, TiN and AuAl₂, and in an earlier test by 38 in VN."}, "notes": ["The spectrum is that of independent particles, without local fields or spin–orbit coupling. The free electrons' damping isn't calculated, but taken as 0.1 eV. The transitions between bands are smeared by 0.1 eV, and their lifetimes, which would smooth peaks and dips, are left out.", "A reflectance is a flat surface's at normal incidence, and the colour is that of its mirror reflection in daylight. They and ε are means over polarisations. The film is free-standing and has that mean ε, and the sunlight is AM1.5G. The sphere is far smaller than the wavelength, and a value for a range is a mean over photon energy. The dip is the lowest clear local minimum from 390 to 750 nm, and its place is only rough.", "The lowest plasmon is taken as the first energy at which ε₁ rises through zero with an ε₂ under 2, or under 5 if that zero is sharp. The strongest peak of energy loss can lie far higher. Over 8 eV ε₁ often grazes zero, so the plasmon can be many eV wide, and another zero could have counted. Its energy hasn't been tested against measurement."], "caution": "Some of these results are doubtful; see the notes after them.", "values": {"unscreened_plasma_energy_of_free_electrons_eV": 2.39, "least_unscreened_plasma_energy_over_polarisations_eV": 1.14, "polarisation_of_plasmon_and_onset": "along c", "lowest_plasmon_eV": 11.96, "interband_onset_eV": null, "reflectance_percent": {"450 nm": 45, "550 nm": 40, "633 nm": 42, "650 nm": 43}, "permittivity_at_633_nm": {"ε1": 8.1, "ε2": 13}, "dip_in_reflectance": {"wavelength_nm": 520, "reflectance_percent": 39}, "interband_ε2": {"0.5 eV": 5.3, "0.75 eV": 4.8, "1 eV": 8.1, "1.25 eV": 7.3, "1.5 eV": 9.9, "2 eV": 13, "3 eV": 8.4, "5 eV": 5.0}, "colour_CIELAB": {"L*": 70, "a*": 4, "b*": -4, "C*": 6}, "sunlight_absorbed_by_an_opaque_piece_percent": 59, "daylight_through_a_10_nm_film_percent": 34, "width_of_hyperbolic_range_eV": 0.19, "absorption_of_a_small_sphere_in_water_um2_per_um3": {"400 to 700 nm": 17, "700 to 1350 nm": 4.4}, "mean_interband_ε2_from_800_to_2500_nm": 6.9}, "structure": {"cell": {"a": 7.847, "c": 4.127}, "sites": [["Ba", "2c", "1/3", "2/3", 0], ["Cu", "3f", 0.1895, 0, 0], ["Cu", "3g", 0.8016, 0, 0.5], ["P", "3g", 0.3316, 0, 0.5]], "relaxed_in": "r²SCAN", "starting_structure": "a calculated one from the Alexandria database"}, "ground_state": {"method": "r²SCAN", "program": "dft", "energy_above_hull_meV_per_atom": 28, "magnetic_order": "none"}, "notes_on_the_results": {"notes": ["The free electrons' plasma energy is 2.39 eV (1.1 across c and 3.8 along c). The plasmon is given for light polarised along c, where the crystal conducts best. That polarisation's ε₁ first rises through zero at 0.78 eV, but with an ε₂ of 11 that is too damped to count as a plasmon. The lowest zero that is sharp, or has little loss, is the plasmon at 11.96 eV.", "Up to 8 eV, the mean ε₂ of the transitions between bands has local peaks of 15 at 2.6 eV and 8.5 at 4.1 eV. For light polarised along c, the ε₂ of the transitions between bands is already over 1 at 0.3 eV, the lowest energy that is looked at, so no onset is given. A clear window, in which it stays under 1 just above the plasmon, is looked for only where the plasmon lies under 5 eV.", "Between 0.5 and 5 eV, a small sphere of it in water absorbs with its most prominent peak at 3.40 eV, where its cross-section for each volume is 35 μm² per μm³ and ε is −0.84 + 5.0i for the polarisation that absorbs most. By 5 eV that cross-section has risen further, to 55. The sphere's plasmon needs ε₁ near −3.5 and a small ε₂.", "From 0.49 eV to 0.68 eV the crystal is hyperbolic: ε₁ is negative for one polarisation and positive for another, and in both larger in size than ε₂. The loss matters least at 0.57 eV, where ε is 8.7 + 4.0i across c and −25 + 11i along c. Its lower end is set by the positive ε₁, and just beyond it ε is 7.3 + 7.3i across c. Its upper end is set by the negative ε₁, and just beyond it ε is −8.0 + 8.7i along c.", "r²SCAN puts the filled d bands of Cu too high, so any transitions from them begin too low, in a true metal by some tenths of an eV. Its free electrons move almost only along one direction. Such a metal often opens a gap by a Peierls distortion, which needs a larger cell or less symmetry than the relaxation allows."]}, "run_times": {"this_property": ["r²SCAN single point with independent-particle optics (11 atoms, 396 k-points, 150 bands, k·p interpolation between the k-points): 2.2 min on 4 vCPUs (AMD EPYC)."]}}